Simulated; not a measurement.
{"material": "amorphous Si₅₀B₄₅K₅ oxide", "nominal_atomic_percent": {"B": 16.67, "K": 1.85, "O": 62.96, "Si": 18.52}, "how_its_cells_were_made": "The learned potential PET-MAD-S 1.6 cooled 6 melts of about 98 atoms (starting temperature 4100 to 4500 K) at 110 to 120 K/ps, with its pressure corrected to DFT's, to 45% of their starting temperature, and then to 300 K in a few ps. VASP, in r²SCAN+rVV10 without spin, then relaxed each glass's atoms and volume at 0 K. Springs kept the hot anions from pairing. So fast a quench leaves more disorder than a real glass has, and the composition may really crystallise or unmix.", "cell": "Number 1 of 6. One cell's values scatter about the glass's.", "atoms_in_the_cell": {"B": 16, "K": 2, "O": 61, "Si": 18}, "structure": {"method": "A learned potential's quench, last relaxed in r²SCAN+rVV10 by our DFT code.", "cubic_cell_side_angstrom": 11.032, "positions_angstrom": {"B": [[6.77, 10.4, 4.93], [2.47, 4.03, 10.87], [8.07, 8.55, 1.06], [8.19, 4.87, 4.24], [0.16, 7.2, 3.48], [9.66, 8.13, 7.04], [10.53, 5.07, 4.87], [4.33, 6.84, 3.44], [6.97, 1.0, 6.63], [6.25, 5.12, 0.07], [5.3, 8.63, 6.03], [9.22, 1.67, 0.39], [4.46, 1.1, 6.94], [3.35, 1.79, 0.6], [1.07, 9.63, 9.98], [3.5, 5.5, 5.46]], "K": [[10.08, 1.35, 6.27], [4.82, 2.63, 3.96]], "O": [[3.46, 1.42, 6.14], [0.58, 4.56, 5.47], [1.42, 2.15, 5.16], [4.72, 10.19, 2.15], [5.91, 9.83, 5.81], [0.37, 9.54, 0.1], [8.88, 2.51, 1.41], [0.45, 10.02, 8.83], [4.92, 9.79, 9.97], [6.88, 9.98, 3.64], [10.44, 9.9, 2.46], [3.13, 4.21, 5.22], [3.21, 1.23, 1.84], [10.53, 2.79, 8.35], [2.09, 9.83, 2.32], [5.73, 1.57, 6.59], [8.62, 7.72, 6.26], [6.75, 8.68, 1.39], [5.24, 5.42, 0.92], [0.38, 5.33, 8.51], [3.95, 8.63, 6.15], [7.44, 5.87, 4.77], [6.14, 1.15, 9.79], [10.21, 0.77, 0.64], [10.39, 9.23, 6.64], [3.25, 3.15, 0.57], [7.31, 5.57, 7.34], [1.52, 3.55, 10.05], [7.47, 0.45, 5.44], [9.69, 4.99, 1.42], [1.92, 3.51, 7.48], [2.38, 9.31, 9.98], [7.76, 4.26, 3.09], [2.68, 5.37, 0.08], [4.05, 7.65, 0.17], [8.74, 9.62, 0.53], [6.02, 7.5, 6.27], [0.87, 10.96, 4.35], [4.29, 0.36, 8.07], [9.33, 4.4, 4.88], [7.26, 4.32, 0.52], [0.75, 8.29, 4.04], [1.62, 10.8, 6.63], [8.65, 7.33, 1.26], [5.2, 7.9, 3.38], [7.21, 3.36, 8.72], [9.95, 7.5, 8.22], [8.89, 5.36, 9.4], [0.14, 7.07, 2.11], [8.6, 1.65, 10.22], [10.66, 6.73, 10.63], [3.47, 6.48, 2.43], [3.65, 1.04, 10.54], [6.28, 5.54, 9.81], [3.09, 6.13, 6.6], [1.65, 8.21, 7.29], [3.9, 7.68, 8.6], [10.56, 6.29, 4.26], [7.78, 1.04, 7.72], [4.33, 6.12, 4.58], [3.34, 0.17, 4.17]], "Si": [[10.06, 6.53, 1.07], [7.39, 6.68, 6.18], [3.82, 6.22, 0.86], [0.72, 3.71, 8.6], [10.2, 10.22, 0.9], [8.4, 4.03, 1.61], [7.45, 4.94, 8.82], [1.77, 3.54, 5.89], [4.76, 0.33, 9.61], [0.78, 9.76, 3.31], [0.82, 9.59, 7.31], [3.15, 7.64, 7.17], [10.24, 6.21, 9.15], [3.81, 8.6, 9.93], [3.31, 10.83, 2.61], [5.87, 9.16, 2.63], [2.15, 0.64, 5.3], [7.46, 1.83, 9.14]]}}, "density": {"method": "The volume that VASP's r²SCAN+rVV10 gave after the learned potential's quench.", "known_error": "It was 4% from the measured density (root mean square) in 45 oxide glasses and dense films.", "g_per_cm3": 2.14}, "thermal_conductivity": {"method": "Calculated by the harmonic theory of Allen and Feldman, in r²SCAN+rVV10 without spin, by our plane-wave PAW DFT code. That relaxed the cell's atoms again at its volume, to 0.003 eV/Å, and found its force constants by perturbation theory, at 500 eV and Γ. They were interpolated to 4×4×4 wavevectors, with the long-ranged forces of the Born charges. A mode's diffusivity sums its couplings to the others by the heat flux, and we gave that sum's delta function a Gaussian's standard deviation of 1.7 meV, which is four spacings of the lower half of the modes. The modes have Bose–Einstein statistics, and the structure is frozen at every temperature. Anharmonicity, the long free paths of sound waves, any electrons' heat and a film's interfaces are left out.", "known_error": "It usually reads low, and it failed its check on films. For about 55 bulk oxide glasses at room temperature, it gave a median 0.8 of the measured value, and 0.65 to 1.1 for eight in ten. About a quarter of those were measured as diffusivities, which we multiplied by our own heat capacities. For 19 oxide and nitride films the median was 0.8 too, but that range was 0.5 to 1.6, and it predicted the changes between one laboratory's films no better than assuming none. In–Zn and In–Ga–Zn oxides read 0.45 to 0.75, and no oxide of Hf or Zr could be checked. Other temperatures are nearly unchecked, and the cold values can be much lower still, as Si₃N₄'s was at 100 K.", "cautions": ["Some of these results are doubtful; see the notes after them."], "at_300_k_w_per_m_k": 0.693, "along_x_y_and_z_at_300_k_w_per_m_k": [0.63, 0.718, 0.731], "by_temperature_w_per_m_k": {"100 K": 0.345, "150 K": 0.47, "200 K": 0.564, "250 K": 0.636, "300 K": 0.693, "400 K": 0.775, "500 K": 0.831, "600 K": 0.87}, "notes_on_the_results": {"cautions": ["In this cell, some interpolated modes away from Γ are imaginary, and are left out."]}}, "dielectric_response": {"method": "Perturbation theory in r²SCAN+rVV10 by our DFT code, on a shifted 2×2×2 mesh, with the ions' part from the harmonic modes at Γ. One soft mode can dominate that part in a cell.", "known_error": "These weren't themselves checked against measurements. In 356 oxide cells both constants were a median 2% above those of a method in VASP, whose static constant erred by about 25% against measured oxides. That one was 1.6 to 1.8 times too high for five of nine films with much La or Zr, and only 0.4 to 0.6 of the four highest measured constants, those of Nb₂O₅, SrTa₂O₆, LaLuO₃ and a bismuth borate.", "electronic_dielectric_constant": 2.18, "static_dielectric_constant": 4.19, "mean_born_charges_e": {"B": 2.26, "K": 1.2, "O": -1.6, "Si": 3.29}}, "run_times": ["r²SCAN+rVV10 relaxation, perturbation theory with a field and Allen–Feldman sums in our DFT code (97 atoms): 347 s on 16 vCPUs (AMD EPYC)."]}